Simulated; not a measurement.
{"formula": "V3Cr3Sn2", "space_group": "R32", "property": "magnetocrystalline anisotropy and orbital moments", "method": {"name": "r²SCAN with spin–orbit coupling, in the projected form, by second variation, summed by tetrahedra, without the spins' canting", "program": "dft", "known_error": "On 20 ferromagnetic metals in our tests, given their measured structures and orders, it had the measured easy direction for 16 and the anisotropy constant within a factor of two for 10, but another order can reverse its sign. r²SCAN has no unique form for spins that can tilt. On 60 random magnets with small cells, in the DFT code but with smearing, older PAW data and coarser k-meshes, the spin–orbit part in its multicollinear form, which we trust less, differed from the projected form's by a median of 21%, and had the other sign for 6."}, "notes": ["The anisotropy is for 0 K, and includes the dipolar energy. We haven't tested the orbital moments against measurements.", "The remaining notes are on the crystal's structure and ground state.", "r²SCAN puts the magnetic metals Cr, Fe and Co too low in energy beside many of their compounds, so one that has been made can seem unstable, most of all where that element is among its competing phases. r²SCAN puts grey tin, the reference for Sn, about 0.1 eV per atom too far below white tin, the metal (against the real difference in Mehl et al., arXiv:2010.07168). So a metal's formation energy can be about 0.1 eV too high for each Sn atom, as our fit to measured intermetallics also finds, with a wide scatter. That changes its energy above the hull only where elemental Sn is a competing phase.", "r²SCAN can give a metal moments that are too large, or that the real one lacks, and can choose the wrong order.", "r²SCAN's large moments on V or Cr made several metals' volumes over 5% too large in our tests."], "caution": "The crystal's structure or ground state is in some doubt; see the notes after the results.", "structure": {"cell": {"a": 7.178, "c": 8.773}, "sites": [["V", "9d", 0.7526, 0, 0], ["Cr", "9e", 0.2468, 0, 0.5], ["Sn", "6c", 0, 0, 0.2496]], "relaxed_in": "r²SCAN", "starting_structure": "a guess, made by putting other elements into a structure that a learned potential had relaxed, and scaling its cell"}, "values": {"anisotropy_constant_MJ_per_m3": 0.43, "anisotropy_energy_meV_per_magnetic_atom": 0.059, "easy_axis": "[4 −4 1]", "hard_axis": "[−0.12 0.12 1]", "direction_is_clear_of_the_k_point_error": true, "orbital_moments_μB": {"spins along [4 −4 1]": {"V": -0.022, "Cr": -0.009}, "spins along [110]": {"V": -0.024, "Cr": -0.01}}}, "ground_state": {"method": "r²SCAN", "program": "dft", "energy_above_hull_meV_per_atom": 98, "magnetic_order": "ferrimagnetic"}, "notes_on_the_results": {"notes": ["In the calculated order, spins are opposed in all of the Cr–V pairs at 2.54 Å and in 2/3 of the Cr–Cr pairs at 3.07 Å. The real crystal's pattern can be another.", "Spin–orbit coupling is added to the collinear state by second variation. In r²SCAN the spin moments within atomic spheres are V 2.02 and −2.10; Cr 2.99 and −3.08 μB. The magnetic atoms are taken to be those of V and Cr.", "The easiest direction is [4 −4 1]. Spins along [110] cost 0.059 meV per magnetic atom more, and along [−0.12 0.12 1], the hardest, 0.073. The barrier between the first two is K = 0.43 MJ/m³, to within about 0.04 from the k-points and how they are summed. The order has less symmetry than the crystal, and these directions are for one of its domains.", "In meV per magnetic atom, the energy along [110] less that along [4 −4 1] is made of +0.041 from spin–orbit coupling in second variation with smearing, −0.001 from removing the smearing and +0.019 from the dipolar fields between the atoms (without a sample's shape). Half the change in each element's spin–orbit energy is V +0.009, Cr +0.012, Sn +0.019. That splits what two elements cause together equally between them, and would add up to the first part if second order were exact.", "Orbital moments are means over a site's atoms, projected on orthogonalised (Löwdin) atomic orbitals, in second variation, and positive where parallel to the atom's spin.", "The dipolar part is summed over the spin density of the run without spin–orbit coupling. It leaves out each atom's field on itself, taking an atom to be all the points that lie nearest to it. With touching spheres as the atoms, it would be +0.0185 meV per magnetic atom, in place of +0.0194.", "In its projected form, r²SCAN sees the spin density only along the direction that is being tested, so a tilt of the spins away from that direction has no exchange field. Symmetry lets the spins cant when they lie along some of these directions. The projected form leaves out the energy of that canting, which can exceed the whole anisotropy, and reverse its sign.", "The finest k-mesh has 2,304 points. The directions' energies are summed on it by tetrahedra, which have no smearing but converge more slowly with the k-mesh. The density, the spin and orbital moments and the elements' shares have a Gaussian smearing of 0.1 eV. The PAW data and the cutoff, of 528 eV, are the defaults of the DFT code.", "The remaining notes are on the crystal's structure and ground state.", "A non-collinear magnetic order, of which none was calculated, is likely to be lower.", "In its magnetic order, a distortion strains the crystal by up to 0.8% and shifts atoms by up to 0.07 Å, which is averaged out in the structure that is given."]}, "run_times": {"this_property": ["r²SCAN single point (8 atoms, 288 k-points, spin-polarised): 60 s on 4 vCPUs (Intel Xeon).", "NumPy and SciPy, dipolar sum over the spin density: 5 s on 4 vCPUs (Intel Xeon).", "r²SCAN single point with force-theorem magnetic anisotropy, continued from the converged state (8 atoms, 288 k-points, 2,304-point k-mesh for the non-self-consistent bands, spin-polarised): 9.2 min on 4 vCPUs (Intel Xeon).", "Together these used 41 vCPU-minutes."]}}